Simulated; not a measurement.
{"formula": "K2Mo3As4O20", "space_group": "C2/c", "property": "relaxed structure and formation energy", "method": {"name": "r²SCAN", "program": "dft", "known_error": "On oxides and halides in our tests, it missed measured formation enthalpies by 0.07 eV per atom and volumes by 1% on average. Its competing phases and elements may have used any of our builds. Put on one zero, their energies agreed within 0.13 meV per atom in nine of ten, but about one magnetic run in fifty ended in another state."}, "notes": ["A learned potential took the relaxation's first steps, and DFT finished it. No distortion of lower symmetry was looked for, except any that an order of spins or orbitals brings, so the crystal may be unstable against one.", "The hull is built from a list of measured and predicted phases of these elements, in the same method. Most of those were relaxed by a learned potential and then loosely by DFT, which in a few left the potential's cell as it was.", "In our tests the cohesive energies of 22 transition metals missed by 0.4 eV per atom on average, and a compound carries its elements' errors in proportion.", "A label such as Mo1 counts that element's sites, in the structure's order.", "The formation energy is relative to bcc K, bcc Mo, black As (not its usual form) and O₂ molecules.", "Our list of phases has no other structure of this formula, so none was compared.", "In a wide-gap oxide of Ti, V, Nb, Ta, Mo or W, the gap in r²SCAN is typically 0 to 15% below the measured edge of absorption, by our tests."], "structure": {"cell": {"a": 17.553, "b": 8.928, "c": 12.042, "beta": 112.94}, "sites": [["K", "8f", 0.0974, 0.25, 0.1041], ["Mo", "4e", 0, 0.9249, 0.25], ["Mo", "8f", 0.1674, 0.4982, 0.8609], ["As", "8f", 0.1407, 0.1524, 0.4611], ["As", "8f", 0.1814, 0.1563, 0.7321], ["O", "8f", 0.0337, 0.1944, 0.8686], ["O", "8f", 0.042, 0.1155, 0.3756], ["O", "8f", 0.0796, 0.4905, 0.2351], ["O", "8f", 0.1092, 0.0322, 0.7361], ["O", "8f", 0.1337, 0.4623, 0.9719], ["O", "8f", 0.1382, 0.2436, 0.5911], ["O", "8f", 0.1786, 0.2769, 0.3903], ["O", "8f", 0.2005, 0.0028, 0.5115], ["O", "8f", 0.2003, 0.2913, 0.8362], ["O", "8f", 0.2314, 0.4319, 0.244]], "relaxed_in": "r²SCAN", "before_relaxation": {"source": "a measured one from the Crystallography Open Database", "space_group": "C2/c", "cell": {"a": 17.479, "b": 8.929, "c": 11.959, "beta": 113.1}, "sites": [["K", "8f", 0.0997, 0.2428, 0.1068], ["Mo", "4e", 0, 0.9238, 0.25], ["Mo", "8f", 0.1675, 0.4978, 0.8607], ["As", "8f", 0.1403, 0.1523, 0.4606], ["As", "8f", 0.1823, 0.1561, 0.7334], ["O", "8f", 0.0341, 0.1966, 0.8682], ["O", "8f", 0.0413, 0.1134, 0.3769], ["O", "8f", 0.0792, 0.4946, 0.2345], ["O", "8f", 0.1094, 0.0333, 0.7354], ["O", "8f", 0.1335, 0.4598, 0.9709], ["O", "8f", 0.1393, 0.243, 0.5912], ["O", "8f", 0.1769, 0.2772, 0.3891], ["O", "8f", 0.201, 0.0027, 0.5103], ["O", "8f", 0.2021, 0.2893, 0.8368], ["O", "8f", 0.2312, 0.433, 0.244]]}}, "values": {"formation_energy_eV_per_atom": -1.74, "energy_above_hull_meV_per_atom": 7, "cohesive_energy_eV_per_atom": 4.74, "band_gap_eV": 3.12, "gap_is_direct": false, "least_direct_gap_eV": 3.14, "density_g_per_cm3": 3.77, "volume_Å3_per_atom": 14.98, "magnetic_order": "none", "dimensions_of_bonding": 3, "is_polar": false, "nearest_neighbours_Å": {"As–O": 1.64, "Mo–O": 1.69, "K–O": 2.66}, "neighbours": {"K": "9 O at 2.66 to 3.36 Å [2 more O at 3.88 to 3.94 Å]", "Mo1 and Mo2": "6 O (2 at 1.69 and 4 at 1.99 to 2.23 Å, the nearest two 102 to 104° apart) [MoO₆ octahedron, uneven bonds, angles 77 to 104°]", "As1 and As2": "4 O at 1.64 to 1.78 Å [AsO₄ tetrahedron, angles 105 to 115°]", "O1, O3 and O5": "1 Mo at 1.69 Å and 1 K at 2.66 to 2.75 Å", "O2, O4 and O10": "1 As at 1.64 to 1.70 Å, 1 Mo at 2.02 to 2.21 Å (As–O–Mo 124 to 134°) and 1 K at 2.81 to 2.94 Å", "O6": "2 As at 1.75 and 1.78 Å (120° apart)", "O7, O8 and O9": "1 As at 1.66 to 1.69 Å, 1 Mo at 1.99 to 2.23 Å (As–O–Mo 127 to 143°) and 1 K at 3.18 to 3.36 Å"}, "shortest_distances_of_other_pairs_Å": {"K–Mo": 3.63, "K–As": 3.7}, "lowest_mixture_of_other_formulas": [{"formula": "KMo2O5(AsO4)", "space_group": "P2_12_12_1", "share_of_atoms": 0.448, "formation_energy_eV_per_atom": -1.942, "structure_is_by_analogy": true}, {"formula": "KMoO2(AsO4)", "space_group": "Pnma", "share_of_atoms": 0.31, "formation_energy_eV_per_atom": -1.883, "structure_is_from": "the Materials Project"}, {"formula": "As2O5", "space_group": "P2_12_12_1", "share_of_atoms": 0.241, "formation_energy_eV_per_atom": -1.209, "structure_is_from": "the Materials Project"}], "energy_above_that_mixture_meV_per_atom": 7}, "measured": ["Measured at an unlisted temperature: a = 17.479 Å, b = 8.929 Å, c = 11.959 Å and β = 113.10° (Zid and Jouini, Acta Crystallographica C, 1996; COD 2005765). The relaxed volume is 1.2% larger. In the measured cell, the relaxed fractional coordinates put every atom within 0.08 Å of its measured place.", "Measured: volume 14.80 Å³/atom (293 K, diffraction)."], "notes_on_the_results": {"notes": ["Through its 6 O, each Mo shares corners with 4 As. Through its 4 O, each As shares corners with 3 Mo and 1 As (As–O–As 120°). That count leaves out K.", "The relaxed crystal is itself among the listed phases, one from the Materials Project, and the Materials Project or the COD lists a sample in its space group.", "No moments survive from a start with parallel spins.", "The band gap is indirect, from the zone-boundary point k = (1, 0, 0) to a point near k = (0.59, 0, −0.65). At their nearest, the two edges' k-points lie 0.20 Å⁻¹ apart. The least direct gap lies at the zone-boundary point k = (1, 0, 0). Here k is in the reciprocal axes of the conventional cell."]}, "run_times": {"relaxation_and_ground_state": ["The learned potential PET-MAD, first guess at the structure, which DFT may not use (58 atoms): 15 s on 4 vCPUs (AMD EPYC).", "r²SCAN single point, 2 runs (58 atoms): 13 s (15 k-points, spin-polarised) and 32 s (60 k-points) on 16 vCPUs.", "r²SCAN relaxation (58 atoms, 15 k-points, 7 steps): 23 s on 16 vCPUs (Intel Xeon).", "r²SCAN single point with band energies, 2 runs (58 atoms, 15 k-points): 21 s (bands at 25 k-points) and 52 s (bands at 52 k-points) on 16 vCPUs.", "Together these used 39 vCPU-minutes."]}}